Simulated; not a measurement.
{"formula": "K2BaCd2Te4", "space_group": "C2/m", "property": "effective masses", "method": {"name": "r²SCAN+rVV10 without spin–orbit coupling or phonons, as the bare bands' conductivity masses, averaged over each edge's carriers at 300 K", "program": "The DFT code and BoltzTraP2 26.3.1", "known_error": "In our tests against HSE06 with spin–orbit coupling, r²SCAN's mean masses were 8% off for the electrons of 12 semiconductors and 13% off for the holes of nine, which were mostly too light."}, "notes": ["A carrier's mass is the harmonic mean over directions.", "The distance to the next band is the least at one k-point, among the states within 0.1 eV of the edge.", "Spin–orbit coupling on its heavy atoms can change the masses markedly.", "Coordinates of k are in the reciprocal axes of the conventional cell.", "The remaining notes are on the crystal's structure and ground state.", "The gap in r²SCAN+rVV10 is typically 20 to 30% too narrow, by our tests."], "structure": {"cell": {"a": 17.787, "b": 4.653, "c": 8.749, "beta": 111.1}, "sites": [["K", "4i", 0.1215, 0, 0.552], ["Ba", "2a", 0, 0, 0], ["Cd", "4i", 0.3263, 0, 0.0162], ["Te", "4i", 0.2138, 0, 0.1981], ["Te", "4i", 0.4765, 0, 0.2642]], "relaxed_in": "r²SCAN+rVV10", "starting_structure": "a calculated one from the Alexandria database"}, "values": {"electron_mass_mₑ": 0.25, "electron_masses_by_direction_mₑ": {"along b": 0.2, "at 3° from the normal to the ab plane": 0.25, "at 3° from a": 0.33}, "electron_density_of_states_mass_mₑ": 0.24, "effective_density_of_conduction_states_at_300_K_per_cm3": 2.9e+18, "conduction_bottom_at": "Γ", "distance_to_the_next_conduction_band_eV": 0.19, "hole_mass_mₑ": 0.79, "hole_masses_by_direction_mₑ": {"along c": 0.38, "along b": 1.0, "normal to the bc plane": 5.0}, "hole_density_of_states_mass_mₑ": 1.9, "effective_density_of_valence_states_at_300_K_per_cm3": 6.4e+19, "valence_top_at": "near k = (1, 0.14, 0)", "distance_to_the_next_valence_band_eV": 0.2}, "ground_state": {"method": "r²SCAN+rVV10", "program": "dft", "energy_above_hull_meV_per_atom": 22, "magnetic_order": "none"}, "run_times": {"this_property": ["r²SCAN+rVV10 single point with band energies, 6 runs (9 atoms, 36 k-points): from 7 s (bands at 266 k-points) to 21 s (bands at 320 k-points) on 16 vCPUs, summing to 63 s.", "r²SCAN+rVV10 single point with band energies (9 atoms, 36 k-points, bands at 1 k-point): 18 s on 4 vCPUs (Intel Xeon).", "BoltzTraP2, band interpolation and Boltzmann transport (9 atoms, 4 bands, 825 irreducible k-points): 22 s on 4 vCPUs (AMD EPYC).", "Together these used 19 vCPU-minutes."]}}